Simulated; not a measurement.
{"formula": "Cs2LiIn3F12", "space_group": "R-3m", "property": "spin–orbit splittings at the band edges", "method": {"name": "r²SCAN with spin–orbit coupling", "program": "dft", "known_error": "In our tests on 11 semiconductors with no atom heavier than tellurium, r²SCAN's split-off energies were typically 5% under the measured ones (in Carrier and Wei, arXiv:cond-mat/0403409), while its gaps are usually too narrow, and its spin splittings have had only one test against measurement (Sakano et al., arXiv:1205.3005)."}, "notes": ["The bands, and so the gap, were made self-consistent with spin–orbit coupling, with no atom moved.", "The crystal has an inversion, which with time reversal keeps every level twofold, so no band's spins are split.", "The remaining notes are on the crystal's structure and ground state.", "The gap of a halide in r²SCAN is typically 25 to 35% too narrow, by our tests."], "values": {"r²SCAN_gap_without_the_coupling_eV": 5.24, "r²SCAN_gap_with_the_coupling_eV": 5.24, "valence_top_at": "Γ", "conduction_bottom_at": "Γ", "valence_spin_splitting_meV": 0, "valence_spin_splitting_coefficient_α_eV_Å": 0, "conduction_spin_splitting_meV": 0, "conduction_spin_splitting_coefficient_α_eV_Å": 0}, "structure": {"cell": {"a": 7.776, "c": 18.257}, "sites": [["Cs", "6c", 0, 0, 0.3608], ["Li", "3a", 0, 0, 0], ["In", "9d", 0.5, 0, 0.5], ["F", "18h", 0.1268, 0.8732, 0.9392], ["F", "18h", 0.1306, 0.8694, 0.1959]], "relaxed_in": "r²SCAN", "starting_structure": "a calculated one from the Open Quantum Materials Database"}, "ground_state": {"method": "r²SCAN", "program": "dft", "energy_above_hull_meV_per_atom": 27, "magnetic_order": "none"}, "notes_on_the_results": {"notes": ["Without the coupling, neither edge is a threefold level that lies clear of the other bands, so no split-off energy is given."]}, "run_times": {"this_property": ["r²SCAN+SOC single point with band energies (18 atoms, 3×3×3 k-mesh, with a search for the band edges over many further k-points): 11 s on 16 vCPUs (Intel Xeon)."]}}